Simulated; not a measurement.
{"formula": "Rh", "space_group": "Fm-3m", "property": "surface energy and work function", "of": {"face": "(1 1 0)", "termination": "half a plane of Rh, with Rh at 1.34 Å beneath it as cut"}, "method": {"name": "r²SCAN on a slab", "program": "dft", "known_error": "In our r²SCAN tests, work functions were 0.2 eV too low on average and up to 0.7 (37 faces of 16 crystals), and five elements' mean surface energies within 21% of measurement; compounds' are untested."}, "notes": ["The surface stress is rough: in our test on one face of a metal, it went from 0.8 to 1.9 N/m with the mesh and the thickness.", "The cut leaves half of one plane on each side, and a face that ends in a whole plane can have very different values. The measurements needn't be of this ending.", "The cut breaks 58.8 Rh–Rh (2.69 Å) bonds per nm², for the two new faces together.", "The slab is bare and stoichiometric. A learned potential (PET-OMat) chose its cut and starting positions, from which r²SCAN relaxed it. A reconstruction may have been missed, and no other thickness was tried."], "caution": "The crystal's structure or ground state is in some doubt; see the notes after the results.", "structure": {"cell": {"a": 3.8}, "sites": [["Rh", "4a", 0, 0, 0]], "relaxed_in": "r²SCAN", "starting_structure": "a measured one from the Crystallography Open Database", "slab": {"atoms": 24, "thickness_A": 16.1, "surface_cell": {"a": 2.69, "b": 7.6, "gamma": 90.0}}}, "values": {"surface_energy_J_per_m2": 2.71, "work_function_eV": 4.69, "tensile_surface_stress_averaged_over_directions_N_per_m": 2.4, "outer_atoms_move_out_from_slab_middle_A": {"Rh": -0.17}}, "measured": ["The measured work function is 5.3 eV, on the (100) face, on a single crystal (quoted by Tran et al., arXiv:1902.07811, 2019).", "The measured work function is 4.86 ± 0.21 eV, on the (110) face (quoted by Patra et al., arXiv:1702.08515, 2017).", "The measured work function is 5.46 eV, on the (111) face (quoted by Patra et al., arXiv:1702.08515, 2017).", "A measured value depends on the face, and on how clean and flat the surface was.", "Measured: work function 4.8 eV ((110) face)."], "ground_state": {"method": "r²SCAN", "program": "dft", "energy_above_hull_meV_per_atom": 0, "magnetic_order": "none"}, "notes_on_the_results": {"notes": ["Another cut of this face gives 2.66 J/m².", "The remaining notes are on the crystal's structure and ground state.", "Learned potentials relaxed some other structures of this formula and put them higher, and DFT didn't calculate them, so one may still be lower."]}, "run_times": {"this_property": ["The learned potential PET-OMat, first guess at the structure, which DFT may not use (1 atom): 10 s on 4 vCPUs (AMD EPYC).", "The learned potential PET-OMat, screening and relaxations of candidate slabs, 3 runs (at most 112 atoms): from 11 s (1 face) to 32 s (7 faces) on 16 vCPUs (AMD EPYC), summing to 56 s.", "r²SCAN relaxation in a fixed cell, 2 runs (196 k-points, cell with vacuum, 3 steps): 14 s (7 atoms) and 25 s (8 atoms) on 4 vCPUs (AMD EPYC).", "r²SCAN relaxation in a fixed cell, 2 runs (cell with vacuum, 3 steps): 38 s (12 atoms, 140 k-points) and 2.5 min (24 atoms, 70 k-points) on 16 vCPUs (Intel Xeon).", "r²SCAN single point, 5 runs: from 5 s (7 atoms, 441 k-points, cell with vacuum) to 17 s (1 atom, 15,435 k-points) on 4 vCPUs, summing to 52 s.", "r²SCAN single point, 3 runs: from 15 s (12 atoms, 315 k-points, cell with vacuum) to 52 s (24 atoms, 168 k-points, cell with vacuum) on 16 vCPUs, summing to 97 s.", "Together these used 97 vCPU-minutes.", "These runs were for 4 cuts of its faces together."]}}